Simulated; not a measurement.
{"formula": "Zr3PdPt2In2Al", "space_group": "Amm2", "property": "plasma frequency and Fermi velocity", "method": {"name": "r²SCAN", "program": "The DFT code and BoltzTraP2 26.3.1", "known_error": "In our tests on 28 metals, its plasma frequencies missed the measured ones by 13% in the median and were mostly too high, most of all in the magnets Fe and FeSn, at 1.7 and 2.6 times the measured."}, "notes": ["BoltzTraP2 interpolated the bands from 539 irreducible k-points. The sums over the Fermi surface are at 300 K, without spin–orbit coupling. The plasma frequency is Drude's, unscreened. All electrons are taken to have one mean free path λ, which isn't calculated. Correlations that make electrons heavier are left out."], "caution": "Some of these results are doubtful; see the notes after them.", "values": {"plasma_frequency_eV": 2.89, "rms_fermi_velocity_1e5_m_per_s": 4.89, "resistivity_times_mean_free_path_1e-16_ohm_m2": 29.2, "lowest_plasma_frequency_eV": 0.84, "highest_plasma_frequency_eV": 4.84, "resistivity_times_mean_free_path_along_best_axis_1e-16_ohm_m2": 10.4, "resistivity_times_mean_free_path_along_worst_axis_1e-16_ohm_m2": 334}, "structure": {"cell": {"a": 3.636, "b": 12.841, "c": 7.293}, "sites": [["Zr", "2a", 0, 0, 0], ["Zr", "4d", 0, 0.1982, 0.3807], ["Pd", "2a", 0, 0, 0.5659], ["Pt", "4e", 0.5, 0.1611, 0.0997], ["In", "4e", 0.5, 0.1307, 0.7192], ["Al", "2b", 0.5, 0, 0.3267]], "relaxed_in": "r²SCAN", "starting_structure": "a calculated one from the Open Quantum Materials Database"}, "ground_state": {"method": "r²SCAN", "program": "dft", "energy_above_hull_meV_per_atom": 0, "magnetic_order": "none"}, "notes_on_the_results": {"notes": ["The plasma frequency is 4.84 eV along a, 0.94 along b and 0.84 along c, with a root mean square of 2.89. On their own k-mesh, these sums have 0.25 states per eV and atom at the Fermi level.", "The resistivity times λ is 10.4 × 10⁻¹⁶ Ω m² along a, 265 along b and 334 along c, with a harmonic mean of 29.2.", "Its free electrons move almost only along one direction. Such a metal often opens a gap by a Peierls distortion, which needs a larger cell or less symmetry than the relaxation allows."]}, "run_times": {"this_property": ["r²SCAN single point with band energies (9 atoms, 256 k-points, bands at 92 k-points): 29 s on 4 vCPUs (AMD EPYC).", "r²SCAN single point with band energies, 4 runs (9 atoms, 256 k-points): from 10 s (bands at 210 k-points) to 26 s (bands at 320 k-points) on 16 vCPUs (AMD EPYC), summing to 85 s.", "BoltzTraP2, band interpolation and Boltzmann transport, 3 runs (9 atoms, 6 bands): from 5 s (92 irreducible k-points) to 7 s (539 irreducible k-points) on 4 vCPUs (AMD EPYC), summing to 17 s.", "Together these used 26 vCPU-minutes."]}}